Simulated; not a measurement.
{"formula": "Hf2VPd4As4", "space_group": "Pm", "property": "magnetic ground state among collinear orders", "method": {"name": "r²SCAN", "program": "dft", "known_error": "On metals of V to Ni other than oxides and halides in our tests, it told rightly whether a magnet has a net moment or is an antiferromagnet in 82 of 96, made strong magnets' net moments 14% too large on average, and gave moments to 13 of 22 that have no magnetic order. Its competing phases and elements may have used any of our builds. Put on one zero, their energies agreed within 0.13 meV per atom in nine of ten, but about one magnetic run in fifty ended in another state."}, "notes": ["The moments are spins alone, and a site's is that within a sphere whose radius is about 0.4 of its atom's shortest bond.", "A label such as Pd1 counts that element's sites, in the structure's order.", "The values with spin–orbit coupling rest on a further run, with no atom moved and the spins started along c. All the others leave it out.", "The polarisation is averaged over about 0.1 eV.", "Moments that are too large can reverse the polarisation's sign, as they do in iron.", "In our tests r²SCAN made most magnetic metals' net moments too large, a few by over half. A weak moment can be several times too large, and even a large one may not be real."], "caution": "Some of these results are doubtful; see the notes after them.", "structure": {"cell": {"a": 6.395, "b": 3.897, "c": 7.648, "beta": 90.8}, "sites": [["Hf", "1a", 0, 0, 0], ["Hf", "1b", 0.0866, 0.5, 0.3799], ["V", "1a", 0.5077, 0, 0.8657], ["Pd", "1a", 0.3975, 0, 0.2609], ["Pd", "1a", 0.9073, 0, 0.6303], ["Pd", "1b", 0.1829, 0.5, 0.7523], ["Pd", "1b", 0.6909, 0.5, 0.1224], ["As", "1a", 0.325, 0, 0.5767], ["As", "1a", 0.7975, 0, 0.3161], ["As", "1b", 0.2938, 0.5, 0.0622], ["As", "1b", 0.7543, 0.5, 0.8011]], "relaxed_in": "r²SCAN", "starting_structure": "a calculated one from the Open Quantum Materials Database"}, "values": {"magnetic_order": "ferromagnetic", "kind_of_order_is_decided_in_this_method": false, "net_moment_μB_per_formula_unit": 1.39, "magnetisation_T": 0.085, "site_moments_μB": {"V": 1.69, "Pd1": -0.05, "Pd2": -0.05, "Pd3": -0.07, "Pd4": -0.05, "As1": -0.07, "As3": -0.04, "As4": -0.08}, "spin_polarisation_at_fermi_level_percent": 52, "with_spin_orbit": {"sizes_of_spin_moments_μB": {"V": 1.69}, "net_spin_moment_μB_per_formula_unit": 1.37}, "without_it_on_the_same_k_points": {"sizes_of_spin_moments_μB": {"V": 1.68}, "net_spin_moment_μB_per_formula_unit": 1.37}, "list_of_orders": [{"order": "parallel spins", "energy_meV_per_magnetic_atom": 0}, {"order": "spins opposed in none of the V–V pairs at 3.90 Å, none at 6.39 Å and all at 7.65 Å", "energy_meV_per_magnetic_atom": 1.5}, {"order": "spins opposed in none of the V–V pairs at 3.90 Å, half at 6.39 Å and none at 7.65 Å", "energy_meV_per_magnetic_atom": 13.0}, {"order": "spins opposed in none of the V–V pairs at 3.90 Å, all at 6.39 Å and none at 7.65 Å", "energy_meV_per_magnetic_atom": 25}, {"order": "spins opposed in all of the V–V pairs at 3.90 Å, none at 6.39 Å and all at 7.65 Å", "energy_meV_per_magnetic_atom": 61}]}, "ground_state": {"method": "r²SCAN", "program": "dft", "energy_above_hull_meV_per_atom": 37}, "notes_on_the_results": {"notes": ["By their coarse meshes of k-points, the list's energies can be several meV off.", "The magnetic order is undecided, since the lowest states are too close to rank with confidence. One of them has opposed spins and no net moment, and the values are for another.", "This is the lowest state found from ten collinear starts. The list's distances and energies, per V, are from rougher runs with fewer k-points, on the structure relaxed from parallel spins. With the full k-points, and relaxed only where that promised a gain, the best other state lies 1.6 meV per V higher. The list leaves out further states, from +32 up."]}}